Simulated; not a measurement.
{"formula": "NaBa4Sb3O12", "space_group": "Im-3m", "property": "point defect", "of": {"defect": "Na on Ba's site"}, "method": {"name": "HSE06 supercell at one k-point, with the atoms held where r²SCAN left them after a search in PBEsol, and corrected for its size", "program": "VASP 6.6.1, with our DFT code for the band gap and the permittivities, and pydefect 0.10.1 for the correction", "known_error": "This sort of defect wasn't checked systematically, but donors' levels deeper than 0.1 eV were 0.3 eV from measured ones on average, and anion vacancies' 0.5 eV; it binds localised holes less deeply than our study in r²SCAN, by up to 2 eV in the widest gaps."}, "notes": ["Charges from +1 to −1 were calculated, in a supercell of 80 atoms whose images lie 11.7 Å apart. There, at one mean-value k-point, away from Γ, VASP relaxed eleven defect structures with PBEsol, and then, with r²SCAN, the best at each charge that the defect held. A relaxation stops, often at its first step in the second functional, once it is predicted to gain under 4 meV more in the first or 8 meV in the second, and that gain is counted. One that runs out of steps may have up to 50 meV left. The size correction (after Kumagai and Oba) uses a static permittivity of 23.", "VASP then ran HSE06 on three of the defect's structures and on the perfect cell, with the atoms held. Those are the states that were stable in r²SCAN or might become so, and the hybrid hasn't tested any other charge. The valence-band top is the perfect cell's highest level, moved by r²SCAN's step from its k-point to the true top, and the gap of 3.6 eV is HSE06's by our DFT code. These values leave out spin–orbit coupling, which hardly changes the ground state's gap.", "This Na has no valence electron left to give once the defect's charge is −1, so at +1 the further holes are on the host's atoms. Only the nearest neighbours are listed, so longer bonds may be left out.", "The remaining notes are on the crystal's structure and ground state.", "The gap in r²SCAN is typically 20 to 30% too narrow, by our tests."], "caution": "Some of these results are doubtful; see the notes after them.", "values": {"host_band_gap_eV": 3.58, "stable_charges": null, "transition_levels": [{"charges": "+1/0", "above_valence_band_eV": null, "below_conduction_band_eV": null}, {"charges": "0/-1", "above_valence_band_eV": null, "below_conduction_band_eV": null}]}, "structure": {"cell": {"a": 8.3}, "sites": [["Na", "2a", 0, 0, 0], ["Ba", "8c", 0.25, 0.25, 0.25], ["Sb", "6b", 0, 0.5, 0.5], ["O", "12d", 0.25, 0, 0.5], ["O", "12e", 0.2724, 0, 0]], "relaxed_in": "r²SCAN", "starting_structure": "a measured one from the Crystallography Open Database"}, "ground_state": {"method": "r²SCAN", "program": "our DFT code", "energy_above_hull_meV_per_atom": 0, "magnetic_order": "none"}, "notes_on_the_results": {"notes": ["As the Fermi level rises through the gap, the defect's charge seems to go from +1 to 0, then −1. (+1/0) isn't settled: at a charge of 0, the study in r²SCAN, with self-interaction taken out, traps its hole, and the hybrid binds it less than that study does, and by under 0.6 eV if at all, on a structure from that study. The charge of +1 may not be stable at all, since the state at a charge of 0 may lie lower. (0/−1) isn't settled: at a charge of 0, the study in r²SCAN, with self-interaction taken out, traps its hole, and the hybrid binds it less than that study does, and by under 0.6 eV if at all, on a structure from that study. Whatever that state's energy, the charges +1 and −1 cross 0.39 eV above the valence-band top and 3.19 eV below the conduction-band bottom, so the acceptor level is at least that deep.", "Counting from the valence-band top, the study from r²SCAN's energies, in the same gap, has (0/−1) at 0.80 eV. That study's energy at a charge of 0 isn't plain r²SCAN's, whose self-interaction tends to spread a carrier. The trapped hole's energy is taken from its orbital, as calculated in the same structure without that carrier.", "At a charge of −1, it has 9 O at 2.52 to 3.06 Å and 1 Na at 3.06 Å, where Ba had 12 O at 2.94 Å (of which 3 O are now 3.49 Å away), and lies 0.5 Å off the site. At a charge of +1, it has 9 O at 2.37 to 3.13 Å, where Ba had 12 O at 2.94 Å (of which 3 O are now 3.28 to 3.38 Å away), and lies 0.4 Å off the site, and one O atom has moved 1.6 Å off its site, and two O have formed a bond of 1.53 Å.", "At a charge of +1, HSE06 leaves a force of 0.9 eV/Å, net of any in the perfect cell, on an atom, so that state might gain up to some tenths of an eV by relaxing. With self-interaction taken out, the study in r²SCAN traps a hole 0.80 eV from the valence-band top, at a charge of 0. Methods can differ by half an eV or more on such a carrier, even on one structure.", "These further numbers aren't settled. A state at a charge of 0 isn't counted, since a carrier is bound less than in r²SCAN with its self-interaction taken out. If it is counted, then by HSE06's own states, at +1, 0 and −1, (+1/0) lies 0.31 eV above the valence-band top, and (0/−1) lies 0.47 eV above the valence-band top.", "No starting structure put a second hole into the first one's distortion, so a state with two may lie lower than any here, which would deepen its level or add one.", "HSE06 often makes so wide a gap too narrow, by a few tenths of an eV or, in the widest, by over 2 eV, so levels may lie further from one edge or both than is given, and one just inside the true gap may be missed."]}, "run_times": {"this_property": ["Our DFT code, r²SCAN single point (20 atoms, 32 k-points): 13 s on 4 vCPUs (Intel Xeon).", "Our DFT code, HSE06 single point (20 atoms, 32 k-points): 36 s on 16 vCPUs (Intel Xeon).", "Our DFT code, r²SCAN single point with band energies (20 atoms, 4×4×4 k-mesh, bands at 4 k-points): 13 s on 4 vCPUs (Intel Xeon).", "Our DFT code, r²SCAN DFPT Γ-point phonons, permittivity and Born charges with their ground state (20 atoms, 4×4×4 k-mesh, further k-points of its own for the field's response): 60 s on 16 vCPUs (Intel Xeon).", "pydefect, finite-size charge corrections, 24 runs: 2 to 3 s each on 4 vCPUs, summing to 51 s.", "Its runs, timed or not, include those on the perfect crystal, and the semilocal search for the defect's structures."]}}